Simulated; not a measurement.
{"formula": "Tl6SeO12", "space_group": "R-3", "property": "orbital make-up of the electronic states", "method": {"name": "r²SCAN, with Löwdin's projections of the states", "program": "our DFT code", "known_error": "In our tests on 61 crystals, our DFT code and VASP agreed within 0.05 eV on a centre and 1 point on a share nine times in ten, but another choice of orbitals often changes a share by 10 to 60% of itself, and typically moves a centre by 0.1 eV, or by 0.3 for an early metal's d and 0.7 for a metal's p."}, "notes": ["Our DFT code projects the states on free atoms' orbitals, made orthogonal by Löwdin's method, and our own script averages over energy, so counts and shares are approximate.", "A shell's centre is the mean energy of the middle 80% of its filled states, over all its element's atoms, and its marks are the means around their 10% and 90% points. Its count includes its share of the bonds, so a formally empty shell has one too.", "What a shell has below the lowest energy that is counted, as in the 2s bands of N, O and F, is left out, so its count can be short.", "Energies are from the Fermi level, and states are counted down to −12 eV, or −17 for Tl 6s. A shell may have gaps between its marks, so its centre is a mean and needn't be a level. Weight in a distant band can pull a mark far out, and the centre too.", "Densities of states are of both spins, and are converged to about 5%, except beside narrow peaks and in dips. Those at the Fermi level are averaged over about 0.1 eV, so beside a steep edge they take in its tail.", "The rest of the states lies in shells that aren't named, such as most elements' outer s, or in no orbital, as between the atoms.", "These states are calculated without spin–orbit coupling, which would split Se 4p and Tl 6p.", "The remaining notes are on the crystal's structure and ground state.", "The ground state's two gaps alone don't show whether spin–orbit coupling has inverted the bands."], "caution": "Some of these results are doubtful; see the notes after them.", "values": {"filled_shells": {"Tl 6s": {"electrons_per_atom": 0.8, "centre_eV": -5.25, "lower_mark_eV": -6.7, "upper_mark_eV": -3.3}, "Tl 6p": {"electrons_per_atom": 0.7, "centre_eV": -3.12, "lower_mark_eV": -7.1, "upper_mark_eV": -1.4}, "Se 4p": {"electrons_per_atom": 1.5, "centre_eV": -5.77, "lower_mark_eV": -7.3, "upper_mark_eV": -4.3}, "O 2p": {"electrons_per_atom": 4.9, "centre_eV": -2.35, "lower_mark_eV": -6.4, "upper_mark_eV": -0.4}}, "states_at_the_fermi_level_per_eV_per_atom": 0.018, "mean_states_per_eV_per_atom_in_ranges_from_the_fermi_level": {"−1.5 to 0 eV": 0.84, "−0.3 to 0 eV": 0.92, "0 to 0.3 eV": 0.004, "0 to 1.5 eV": 0.013}, "shares_at_the_fermi_level_percent": {"O 2p": 96, "the rest": 4}, "states_at_the_fermi_level_per_eV_per_atom_of_its_element": {"Tl 6s": 0.0, "Tl 6p": 0.0, "Se 4p": 0.0, "O 2p": 0.027}}, "structure": {"cell": {"a": 9.577, "c": 9.526}, "sites": [["Tl", "18f", 0.0492, 0.262, 0.6532], ["Se", "3a", 0, 0, 0], ["O", "18f", 0.0243, 0.2268, 0.4012], ["O", "18f", 0.0446, 0.1763, 0.893]], "relaxed_in": "r²SCAN", "starting_structure": "a calculated one from the Alexandria database"}, "ground_state": {"method": "r²SCAN", "program": "our DFT code", "energy_above_hull_meV_per_atom": 13, "magnetic_order": "none"}, "notes_on_the_results": {"notes": ["Averaged over about 0.1 eV, the curve that gives the ranges' means has 0.140 at its own Fermi level, so the figures at the Fermi level depend much on how the states are smeared and sampled.", "Within 1.5 eV of the Fermi level the density of states, per eV and atom and averaged over about 0.1 eV, is highest (1.26) at −0.25 eV. It stays above half of that from −0.42 to −0.08 eV. Within 1.5 eV of the Fermi level it is lowest (0.004) at +0.15 eV.", "The remaining notes are on the crystal's structure and ground state.", "The ground state's bands, in r²SCAN, touch or overlap only slightly, and that functional can close a real gap."]}, "run_times": {"this_property": ["Our DFT code, r²SCAN single point with density of states (19 atoms, 6×6×6 k-mesh, 11×11×11 k-mesh for the density of states): 59 s on 16 vCPUs (Intel Xeon)."]}}